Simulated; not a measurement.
{"formula": "Mn5Si3", "space_group": "Cmmm", "property": "Bader charges", "method": {"name": "r²SCAN, with Bader's analysis of the density", "program": "our DFT code", "known_error": "In our tests on over 100 crystals, our DFT code's and VASP's mean charges of an element differed by 0.01 e in the median, and by about 0.3 e at most, in perchlorates, where our DFT code's match a calculation with all the electrons."}, "notes": ["Sites are numbered by element in the order of the structure's list, and are given only where an element's atoms differ by 0.05 e or more.", "A Bader charge is not an oxidation state: in a salt it's usually smaller, and in an alloy it also counts how the atoms share the space.", "Our own script averages the atoms' charges, and gives any maximum of the density on a bond between two like atoms of a non-metal or metalloid to those atoms.", "Electrons between the atoms, as in an electride, count as an atom's unless the density has a maximum there.", "The remaining notes are on the crystal's structure and ground state.", "r²SCAN can give a metal moments that are too large, or that the real one lacks, and can choose the wrong order."], "caution": "The crystal's structure or ground state is in some doubt; see the notes after the results.", "values": {"mean_charges_e": {"Mn": 0.24, "Si": -0.4}, "charges_of_unlike_sites_e": {"Mn1": 0.27, "Mn2": 0.28, "Mn3": 0.19, "Si1": -0.32, "Si2": -0.44}, "mean_basin_volumes_Å3": {"Mn": 11.0, "Si": 13.8}}, "structure": {"cell": {"a": 6.989, "b": 7.513, "c": 3.664}, "sites": [["Mn", "2a", 0, 0, 0], ["Mn", "4e", 0.25, 0.25, 0], ["Mn", "4h", 0.2793, 0, 0.5], ["Si", "2b", 0.5, 0, 0], ["Si", "4j", 0, 0.2267, 0.5]], "relaxed_in": "r²SCAN", "starting_structure": "a calculated one from the Alexandria database"}, "ground_state": {"method": "r²SCAN", "program": "our DFT code", "energy_above_hull_meV_per_atom": 121, "magnetic_order": "antiferromagnetic", "kind_of_order_is_decided_in_this_method": false}, "notes_on_the_results": {"notes": ["The remaining notes are on the crystal's structure and ground state.", "The crystal lies 121 meV per atom above another structure of this formula, a measured one (COD 9016260) in space group P6_3/mcm.", "The magnetic order is undecided, since the lowest states are too close to rank with confidence.", "In its magnetic order, a distortion shifts atoms by up to 0.05 Å, which is averaged out in the structure that is given."]}, "run_times": {"this_property": ["Our DFT code, r²SCAN single point with Bader charges (16 atoms, 448 k-points, spin-polarised): 1.8 min on 16 vCPUs (AMD EPYC)."]}}